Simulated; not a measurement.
{"formula": "C22H24N4NiO8", "space_group": "P-1", "property": "vacancy", "of": {"defect": "N vacancy", "charge": 0}, "method": {"name": "r²SCAN+rVV10 supercell, relaxed in a fixed cell", "program": "dft", "known_error": "In 25 pure metals the vacancy's energy was 0.3 eV from the measured one on average and up to 1.1 eV off, and five vacancies other than O's in compounds with a gap were 0.2 to 1.1 eV too low; no alloy or metallic compound was checked, and of magnetic compounds only two oxides, whose O vacancies were 0.3 and 0.9 eV too high."}, "notes": ["Only the neutral defect was calculated, though in a crystal with a gap a charged one may cost less.", "An element's sites are numbered in the order in which the structure lists them.", "The remaining notes are on the crystal's structure and ground state.", "Without a U, the gap in r²SCAN+rVV10 of a compound with moments on an open d shell can be several times too narrow.", "r²SCAN+rVV10 can choose the wrong magnetic order, or give one to a crystal that really has none."], "caution": "The crystal's structure or ground state is in some doubt; see the notes after the results.", "structure": {"cell": {"a": 7.281, "b": 8.832, "c": 9.171, "alpha": 78.99, "beta": 80, "gamma": 69.93}, "sites": [["N", "2i", 0.1453, 0.9513, 0.7916], ["N", "2i", 0.2946, 0.7902, 0.6168], ["H", "2i", 0.0438, 0.297, 0.7051], ["H", "2i", 0.0495, 0.5988, 0.0398], ["H", "2i", 0.1147, 0.4118, 0.44], ["H", "2i", 0.2305, 0.6936, 0.8441], ["H", "2i", 0.2154, 0.7088, 0.1018], ["H", "2i", 0.2352, 0.4378, 0.0428], ["H", "2i", 0.2717, 0.2355, 0.2478], ["H", "2i", 0.2797, 0.7284, 0.3464], ["H", "2i", 0.3692, 0.8007, 0.0687], ["H", "2i", 0.3711, 0.9352, 0.3101], ["H", "2i", 0.3866, 0.0507, 0.9081], ["H", "2i", 0.4596, 0.4744, 0.2444], ["Ni", "1a", 0, 0, 0], ["C", "2i", 0.1131, 0.218, 0.6204], ["C", "2i", 0.153, 0.2813, 0.4724], ["C", "2i", 0.1647, 0.0491, 0.6557], ["C", "2i", 0.2243, 0.8006, 0.763], ["C", "2i", 0.2441, 0.1805, 0.362], ["C", "2i", 0.2573, 0.949, 0.5436], ["C", "2i", 0.2994, 0.1621, 0.9579], ["C", "2i", 0.2994, 0.0123, 0.3956], ["C", "2i", 0.3785, 0.63, 0.4129], ["C", "2i", 0.3976, 0.6435, 0.5577], ["C", "2i", 0.481, 0.4864, 0.3551], ["O", "2i", 0.1197, 0.1815, 0.9985], ["O", "2i", 0.1618, 0.5339, 0.093], ["O", "2i", 0.2276, 0.8166, 0.1009], ["O", "2i", 0.3854, 0.2593, 0.9701]], "relaxed_in": "r²SCAN+rVV10", "starting_structure": "a measured one from the Crystallography Open Database"}, "values": {"formation_energy_with_its_atom_put_in_its_element_eV": null, "element_as": null, "change_of_net_moment_muB": null}, "ground_state": {"method": "r²SCAN+rVV10", "program": "dft", "energy_above_hull_meV_per_atom": 154, "magnetic_order": "ferromagnetic", "kind_of_order_is_decided_in_this_method": false}, "notes_on_the_results": {"notes": ["Its energy isn't settled. Of the 59 atoms over 5.0 Å away, it moves 1 by more than the 0.5 Å that is allowed. The largest such move is H's 0.71 Å, so the supercell may be too small for it, or the crystal unstable. In a supercell of 118 atoms that repeats every 9.3 Å, the calculation gave 3.71 eV for the vacancy on N1, against N₂ molecules. The cell's net moment changed by +1.00 μB. A lone vacancy's energy in this crystal may be very different, so nothing here counts as a value. A learned potential (PET-OMat) finds the crystal itself ready to distort, which may be its own error, so DFT started from the undistorted crystal. Other minima weren't looked for, and one may be lower.", "The remaining notes are on the crystal's structure and ground state.", "Its volume ends 5% smaller than in the measured structure from which it began. The calculation leaves out thermal and zero-point expansion.", "The magnetic order is undecided, since the lowest states are too close to rank with confidence. The spins lie 7.3 Å or more apart and hardly couple, so they would be paramagnetic at all but the lowest temperatures."]}, "run_times": {"this_property": ["The learned potential PET-OMat, relaxations of a supercell with a vacancy (117 atoms, 2 defect positions): 3.4 min on 16 vCPUs (Intel Xeon).", "r²SCAN+rVV10 relaxation in a fixed cell, 3 runs (8 k-points, spin-polarised): from 83 s (118 atoms, 9 steps) to 2.1 min (117 atoms, 15 steps) on 16 vCPUs (AMD EPYC), summing to 5.4 min.", "r²SCAN+rVV10 single point, 4 runs (spin-polarised): from 15 s (59 atoms, 16 k-points) to 65 s (117 atoms, 18 k-points) on 16 vCPUs (AMD EPYC), summing to 2.6 min.", "Together these used 3.0 vCPU-hours.", "Its runs, timed or not, include those on the perfect crystal, but not any shared ones behind its element's energy."]}}